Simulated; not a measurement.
{"formula": "HoTe2O5Cl", "space_group": "P-1", "property": "Bader charges", "method": {"name": "r²SCAN+rVV10, with Bader's analysis of the density", "program": "our DFT code", "known_error": "In our tests on ten compounds of lanthanides with 4f in the core, our DFT code's charge on the lanthanide was 0.03 to 0.08 e higher than VASP's, and no other element's differed by more."}, "notes": ["Sites are numbered by element in the order of the structure's list, and are given only where an element's atoms differ by 0.05 e or more.", "A Bader charge is not an oxidation state: in a salt it's usually smaller, and in an alloy it also counts how the atoms share the space.", "Our own script averages the atoms' charges, and gives any maximum of the density on a bond between two like atoms of a non-metal or metalloid to those atoms.", "The values leave out spin–orbit coupling.", "The remaining notes are on the crystal's structure and ground state.", "Ho is calculated as trivalent, with its 4f electrons held in the core, so their moment and levels are left out. Its PAW file is pslibrary's, regenerated with an added f projector that was set by agreement with VASP.", "The gap in r²SCAN+rVV10 is usually too narrow, but the 4f levels that are left out, above all Pr's and Tb's, can really lie inside a wide gap, and make the real one narrower still.", "The ground state's values with spin–orbit coupling are our DFT code's without it, plus the changes that VASP finds in r²SCAN, since our DFT code can't add it with our PAW files that hold 4f electrons in the core."], "values": {"mean_charges_e": {"Ho": 2.27, "Te": 2.4, "Cl": -0.7, "O": -1.27}, "charges_of_unlike_sites_e": {"O1": -1.29, "O2": -1.28, "O3": -1.3, "O4": -1.24, "O5": -1.27, "O6": -1.29, "O7": -1.23, "O8": -1.27, "O9": -1.29, "O10": -1.28}, "mean_basin_volumes_Å3": {"Ho": 12.6, "Te": 17.7, "Cl": 28.8, "O": 13.7}}, "structure": {"cell": {"a": 7.557, "b": 7.885, "c": 10.084, "alpha": 100.74, "beta": 98.82, "gamma": 91.75}, "sites": [["Ho", "2i", 0.2393, 0.4894, 0.4512], ["Ho", "2i", 0.2541, 0.0065, 0.5189], ["Te", "2i", 0.0055, 0.079, 0.2333], ["Te", "2i", 0.1674, 0.3767, 0.765], ["Te", "2i", 0.3797, 0.7905, 0.2325], ["Te", "2i", 0.4448, 0.7556, 0.762], ["Cl", "2i", 0.173, 0.4247, 0.1539], ["Cl", "2i", 0.3327, 0.1027, 0.9203], ["O", "2i", 0.0321, 0.0756, 0.6449], ["O", "2i", 0.057, 0.4551, 0.6111], ["O", "2i", 0.1685, 0.2039, 0.383], ["O", "2i", 0.1745, 0.9139, 0.1599], ["O", "2i", 0.224, 0.7998, 0.656], ["O", "2i", 0.2865, 0.7422, 0.3854], ["O", "2i", 0.3225, 0.5865, 0.844], ["O", "2i", 0.342, 0.2774, 0.659], ["O", "2i", 0.4712, 0.0061, 0.3535], ["O", "2i", 0.4907, 0.5978, 0.611]], "relaxed_in": "r²SCAN+rVV10", "starting_structure": "a measured one from the Crystallography Open Database"}, "ground_state": {"method": "r²SCAN+rVV10", "program": "our DFT code", "energy_above_hull_meV_per_atom": 0, "magnetic_order_without_4f_moments": "none"}, "run_times": {"this_property": ["Our DFT code, r²SCAN+rVV10 single point with Bader charges (36 atoms, 75 k-points): 67 s on 16 vCPUs (AMD EPYC)."]}}